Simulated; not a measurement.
{"title": "HCl breaking the C–Si back bond of (*Si)₃CH, on 4H-SiC(000-1), with one H on each top C atom", "sort": "cleavage of a back bond", "process": "chemical etching, by neutral molecules or atoms in a vacuum, with no ions, light or solvent", "equation": "(*Si)₃CH + HCl(g) → (*Si)₂CH₂ + *SiCl", "notation": "A star marks an atom that is bound to the rest of the solid, a dot a dangling bond, and (g) one molecule or atom in the gas.", "surface": "4H-SiC(000-1), with one H on each top C atom.", "molecules": ["HCl, hydrogen chloride"], "series": [{"series": "A molecule breaks one of a surface atom's bonds (the proton's relay: none; the surface: 4H-SiC(000-1), with one H on each top C atom; the site: 1; the bond: to *Si (a back bond), with H going to the reacting atom; the atom's end groups: H; the atom's bonds to the solid: 3)", "what_changes": "the etchant", "here": "HCl"}, {"series": "A molecule breaks one of a surface atom's bonds (the etchant: HCl; the proton's relay: none; the atom's end groups: H; the atom's bonds to the solid: 3; the kind of bond: one to the solid)", "what_changes": "the surface and its site, and where an atom has unlike bonds the one that breaks", "here": "4H-SiC(000-1), with one H on each top C atom; site 1; (*Si)₃CH; bond to *Si (a back bond), with H going to the reacting atom"}], "method": {"slab": "The slab was cut from the bulk crystal, with 4 bilayers and an H-capped back. The lowest bilayer and its H are held. For this record DFT relaxed all but the 36 held atoms of the slab's 120 (Si₄₈C₄₈H₂₄), in a periodic cell of 10.65 by 10.65 Å at 120° (0.98 nm²) that is 27.5 Å high. The cell's sides and the held atoms' places were set beforehand, with our DFT code, another plane-wave PAW code.", "dft": "Plane-wave PAW DFT in VASP 6.6.1, with a cutoff of 500 eV, the Γ point alone, Gaussian smearing of 0.01 eV and a dipole correction. Each gas is one molecule in a box, at the same cutoff. The PAW datasets are VASP's C_GW_new, Cl_h, H_GW and Si, whose projectors are applied in real space on slabs. Structures were converged on r²SCAN+rVV10's own forces, to 0.03 eV/Å unless a doubt says otherwise, by our optimiser, in which a learned potential only chooses the next point. Each energy is then a single point from a fresh start, with its total moment held at a whole number. Where a closed shell on a slab had orbitals that polarise easily, or a narrow gap, a start with opposed moments was tried too, and a triplet if that won, if the gap was narrow or, in r²SCAN+rVV10, if one atom had filled and empty levels close together. A molecule with a small gap was tried at other total moments. Other methods began from r²SCAN+rVV10's moments, and on a slab kept an open shell's total. The lowest state is given, and that search can miss a lower one. The values in HSE06-D3(BJ), rev-vdW-DF2 and RPBE are such single points on r²SCAN+rVV10's structures, and not those methods' own minima or saddles. RPBE has no dispersion term, so can put a state that dispersion binds, as it does a large adsorbed molecule, far too high. Short launches in RPBE start each run, seed its spins, and print the charges of r²SCAN+rVV10's orbitals, which they then hold still. Their energies and forces, of which VASP can warn, aren't used. HSE06's exact exchange is on VASP's coarser grid (PRECFOCK = Fast), which by an estimate puts about 1% of such cases off by 0.02 to 0.05 eV, or over 10% of a small value.", "search": "Paths were searched with the potential PET-MAD (PET-MAD-S 1.6, learned from r²SCAN without spin), with D3(BJ) added. From 3 choices of reacting atoms it relaxed 97 poses with the bonds half made, tried to climb from 6 of them to saddles, and drove the bonds from 26 other starts, and found 20 paths, repeats included. 2 of the lowest paths were then tried in DFT. The record gives one that runs downhill from the gas if there is one, and otherwise the lowest, preferring those without side reactions. A lower path, or another reaction altogether, may exist. Any barrier between the gas and the path's start wasn't searched for in DFT. Beside those counts, a second search from 23 new starts, with another learned potential, offered DFT no further path. The lowest product was also sought by a second search, from new starts.", "clusters": "A value “on a cluster” is the slab's in HSE06-D3(BJ), plus the named method's less HSE06-D3(BJ)'s on C4H17ClSi3, which is cut from each structure around the reacting atoms, with H on its 13 cut bonds. A gas is its own cluster. Those runs are PySCF's, all-electron and scalar-relativistic (X2C), with density fitting and no counterpoise correction. The functionals are in x2c-TZVPPall with added diffuse functions, and the VV10 and rVV10 terms are evaluated on densities that were converged without them. CCSD(T) is on restricted Hartree–Fock orbitals in x2c-TZVPPall, with a frozen core, and without the empty natural orbitals that MP2 and HSE06 hardly fill. MP2 adds those orbitals and the step to x2c-QZVPPall with diffuse functions, without extrapolating. Whatever the cluster leaves out, such as most of a molecule's binding by dispersion, stays the hybrid's. In six steps of deposition, ωB97M-V's values on a cluster lay a mean 0.07 eV (6%) from its values on the whole slab in our DFT code, mostly binding more, and 0.19 eV (25%) for one adsorption.", "zero_point_terms": "They are harmonic, from the vibrations of 12 atoms at and around the reacting bonds, with all the others held. DFT's are from central differences of 0.03 Å, which soften the turning of an X–H, so that a free H₂'s or HF's reads up to about 200i cm⁻¹. "}, "known_errors": ["Where 17 saddles from the same search were set against experiments, mostly for small molecules on silicon and metals, r²SCAN+rVV10's energy from the gas was off by 0.38 eV on average (70% of their mean size), and too low in 16. Against seven measured activation energies of eliminations from silanes, halodisilanes and germanes in the gas, r²SCAN+rVV10 with zero-point terms was off by 0.18 eV on average (8%), and missed our mark on the changes between like reactions (0.28 eV off, or about 100% of their mean size). On those molecules ωB97M-V (7%) and CCSD(T) (5%) met our marks. The highest step of one atom's removal didn't predict the measured activation energies of eight whole etches of Si and SiO₂, and missed our mark. Three of those, all by halogens or their atoms, had a stage for which no path to a stable product was found, and the other five were off by 0.8 eV on average (about 80%). These checks, and any counts of repeated searches, are from calculations in our DFT code, another code. The quickest 26 of 28 steps that were searched afresh in both codes had the same sort of outcome, though in one a search found only a part of the path. Their r²SCAN+rVV10 barriers and other energies differed by a mean 0.018 eV (under 2%), and by at most 0.05 eV but for two reaction energies (0.13 and 0.28 eV), whose searches probably found different products. The other 2 weren't compared.", "In a random 44 steps with a whole barrier, a harder search from another seed moved that by a mean 0.04 eV (3%), and lowered no highest saddle by over 0.05 eV, but in two it found only a barrier 0.3 or 0.5 eV (5 or 48%) higher. Of eight with a partial or stray path, it lowered one by 1.05 eV (75% of those barriers' mean). Of 11 with no barrier, it gave a saddle in one. ", "Energies are electronic ones, extrapolated to no smearing, with no zero-point, thermal or entropy terms and no spin–orbit coupling. They hold for this slab and coverage, and the slab's size wasn't varied for this case."], "doubts": ["Some of these results are doubtful; see the notes after them."], "reacting_bonds": {"mechanism_searched": "The reacting C atom gains H, and the Si atom from which it parts gains Cl.", "site_and_mechanism": "directly", "bonds_to_form": ["C85–H122", "Si73–Cl121"], "bonds_to_break": ["H122–Cl121", "C85–Si73"]}, "outcome": "No stable product was found. The atoms were dragged into the product's bonding, and fell out of it when they were let go.", "values": [{"quantity": "barrier", "definition": "No saddle was found, in r²SCAN+rVV10. The other methods didn't test that.", "eV": null}, {"quantity": "adsorption energy", "definition": "The energy of the path's start less that of the reactants apart. It's negative where the gas binds, before it reacts. Only places near the reacting sites were searched.", "eV": {"r²SCAN+rVV10": -0.16, "CCSD(T) on a cluster": -0.17, "HSE06-D3(BJ)": -0.2, "rev-vdW-DF2": -0.15, "RPBE": 0.06, "ωB97M-V on a cluster": -0.18}, "agreement": "The slab's 3 methods with dispersion agree on the sign, and span 0.05 eV, or 31% of r²SCAN+rVV10's value. RPBE, without dispersion, has the opposite sign to r²SCAN+rVV10.", "zero_point_term_to_add_eV": {"r²SCAN+rVV10": 0.01}}], "states": {"about": "All of these are r²SCAN+rVV10's, unless a key names another method. An atom's number is its place in the cell, and a bonded neighbour is any atom within about 1.3 times the sum of the covalent radii, which at a saddle can be a mere contact. Energies count from the surface before the step, with any arriving gas far away. Stiff vibrations are the harmonic ones above 1300 cm⁻¹, of the atoms around the reacting bonds alone. A slab's gap and edges are those of the whole thin slab at its k-points, surface states and underside included, so they aren't the material's own. Where a molecule has no bound empty level, its LUMO is a state of its box. The dipole is the whole cell's, and is positive where its positive end is on top. Bader's charges are from VASP's smooth valence density, in basins that critic2 found, and in tests lay up to 0.23 e from those of our DFT code (about 6% of Si's, and 10% of H's). ", "in_order": [{"state": "the surface before the step", "is": "a minimum", "lengths_Å": {"C85–Si73": 1.87}, "stiff_vibrations_per_cm": [2985, 2985, 2987], "bonded_neighbours_Å": {"Si73": "C88 1.87, C85 1.87, C89 1.87, C61 1.89", "C85": "H109 1.10, Si82 1.87, Si73 1.87, Si83 1.87"}, "bader_charges_e": {"Si73": 2.78, "C85": -2.11}, "gap_eV": {"r²SCAN+rVV10": 2.93, "HSE06-D3(BJ)": 3.52}, "band_edges_from_the_vacuum_eV": {"r²SCAN+rVV10": {"highest_filled": -4.09, "lowest_empty": -1.16}, "HSE06-D3(BJ)": {"highest_filled": -4.45, "lowest_empty": -0.93}}, "dipole_e_Å": 1.14}, {"state": "the arriving gas", "is": "a molecule of HCl", "lengths_Å": {"H122–Cl121": 1.28}, "stiff_vibrations_per_cm": [2979], "bonded_neighbours_Å": {"Cl121": "H122 1.28", "H122": "Cl121 1.28"}, "bader_charges_e": {"Cl121": -0.3, "H122": 0.3}, "homo_lumo_gap_eV": {"r²SCAN+rVV10": 7.79, "HSE06-D3(BJ)": 8.3}}, {"state": "the path's start", "is": "a minimum", "energy_eV": -0.16, "lengths_Å": {"C85–H122": 2.87, "Si73–Cl121": 4.19, "H122–Cl121": 1.28, "C85–Si73": 1.88}, "stiff_vibrations_per_cm": [2896, 2978, 2986, 2992], "bonded_neighbours_Å": {"Si73": "C89 1.87, C88 1.87, C85 1.88, C61 1.89", "C85": "H109 1.10, Si73 1.88, Si82 1.88, Si83 1.88", "Cl121": "H122 1.28", "H122": "Cl121 1.28"}, "bader_charges_e": {"Si73": 2.77, "C85": -2.09, "Cl121": -0.33, "H122": 0.31, "sum over the atoms from the gas": -0.02}, "gap_eV": {"r²SCAN+rVV10": 2.93, "HSE06-D3(BJ)": 3.52}, "dipole_e_Å": 0.91}, {"state": "the path's end", "is": "no minimum, but the point to which the atoms were dragged", "energy_eV": 2.36, "lengths_Å": {"C85–H122": 1.1, "Si73–Cl121": 2.64, "H122–Cl121": 2.32, "C85–Si73": 2.74}, "other_bonds_since_the_reactants": "Si73–H122 formed"}]}, "structures": {"about": "Positions in Å of the reacting groups and the atoms that hold them, with the vacuum along +z. The minima and saddles are r²SCAN+rVV10's. The slab is periodic in its plane, so two bonded atoms may be printed a cell apart.", "the path's start": "C61 -0.89 4.61 13.16; Si73 -0.89 4.61 15.05; Si82 -3.55 3.07 15.04; Si83 -3.55 6.15 15.04; C85 -2.67 4.61 15.64; C88 0.00 3.07 15.64; C89 0.00 6.15 15.64; H109 -2.72 4.62 16.74; Cl121 -0.75 4.70 19.23; H122 -1.02 4.56 17.99"}, "notes_on_the_results": {"doubts": ["It ends on a hexagonally stacked bilayer, which is one of this polytype's two sorts of terrace.", "Another proposed path, which might be lower, came to nothing in DFT. It reacted in another way first."]}, "run_times": ["search for the step's paths with the learned potential PET-MAD and D3(BJ) (122 atoms): 7,616 s on 16 vCPUs (AMD EPYC).", "starts for a second search with the learned potential PET-MAD and D3(BJ) (122 atoms): 147 s on 8 vCPUs (Intel Xeon).", "searches for saddles and their ends with a learned potential, and not DFT (122 atoms): 23 s on one shared H100.", "search for the lowest product with the learned potential PET-MAD and D3(BJ) (122 atoms): 384 s on 16 vCPUs (AMD EPYC).", "first guesses at the step's saddles with the learned potential PET-MAD and D3(BJ) (122 atoms): 260 s on 16 vCPUs (AMD EPYC).", "relaxations with a learned potential, and not DFT (122 atoms): 50 s on one shared H100.", "single points of a molecule or a capped cluster in HSE06-D3(BJ), ωB97M-V, r²SCAN+rVV10, in a triple-zeta basis, in PySCF, 3 runs (2 to 25 atoms): 6 to 207 s each on 8 vCPUs (AMD EPYC).", "CCSD(T) of a molecule or a capped cluster in a triple-zeta basis, with MP2 in a quadruple-zeta one, in PySCF, 2 runs (23 to 25 atoms): 229 to 866 s each on 16 vCPUs (AMD EPYC, Intel Xeon).", "CCSD(T) of a molecule or a capped cluster in a triple-zeta basis, with MP2 in a quadruple-zeta one, in PySCF (2 atoms): 8 s on 8 vCPUs (AMD EPYC)."]}